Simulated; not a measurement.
{"formula": "Mo", "space_group": "Im-3m", "property": "the elastic constants, and the bulk, shear and Young's moduli, in a hybrid", "method": {"name": "small strains in a hybrid, starting from the crystal as relaxed in B3LYP", "program": "dft", "run_in": "B3LYP", "as_run": ["The DFT code strained the relaxed crystal in B3LYP. Its stresses are corrected for a coarse k-mesh by runs of r²SCAN. r²SCAN has next to no gap there, so that correction is rough. With unscreened exchange a metal's shear constants may be further off."], "in_general": "The crystal is strained slightly along each independent direction, in the hybrid that relaxed it and its own magnetic order. Each cell's atoms are relaxed on a coarse k-mesh, and r²SCAN's change of stress on a fine one corrects for that, except in a magnetic or correlated insulator, or where a strain nearly closes r²SCAN's gap. The moduli are Hill's means at 0 K. The DFT code relaxes the crystal and each strained cell's atoms, and gives the stresses. Our own scripts combine them and fit the constants."}, "caution": "Some of these results are doubtful; see the notes after them.", "structure": {"cell": {"a": 3.174}, "sites": [["Mo", "2a", 0, 0, 0]], "relaxed_in": "B3LYP", "starting_structure": "a measured one from the Crystallography Open Database"}, "values": {"bulk_modulus_in_GPa": 265, "shear_modulus_in_GPa": 118, "Young's_modulus_in_GPa": 309}, "notes_on_the_results": {"notes": ["The DFT code strained the relaxed crystal in B3LYP. Its stresses are corrected for a coarse k-mesh by runs of r²SCAN. r²SCAN has next to no gap there, so that correction is rough. With unscreened exchange a metal's shear constants may be further off.", "Elastic constants in GPa (atoms relaxed under strains of about 2%): C₁₁ = 481, C₁₂ = 157, C₄₄ = 95.6.", "A polycrystal, by Hill's mean: bulk modulus 265 GPa, shear modulus 118 GPa, Young's modulus 309 GPa, Poisson's ratio 0.31.", "With 4,096 k-points on the coarse mesh in place of 2,744, the bulk and shear moduli are 261 and 126 GPa, and single strains' stiffnesses move by up to 7%.", "Held at the hybrid's lattice and not its own, and with its atoms relaxed, r²SCAN gives a bulk modulus of 250 GPa and a shear modulus of 119 GPa."], "on_the_method": {"caveats": ["With 4,096 k-points on the coarse mesh in place of 2,744, the bulk and shear moduli are 261 and 126 GPa, and single strains' stiffnesses move by up to 7%."]}}, "run_times": {"this_calculation": ["r²SCAN relaxation in a fixed cell for the elastic constants (1 atom, 30×30×30 k-mesh, 1 step): 5 s on 4 vCPUs (Intel Xeon).", "r²SCAN relaxation in a fixed cell for the elastic constants, 2 runs (1 atom, 30×30×30 k-mesh, 1 step): 5 to 10 s each on 16 vCPUs.", "B3LYP relaxation in a fixed cell for the elastic constants, 2 runs (1 atom, 14×14×14 k-mesh, 1 step): 26 to 47 s each on 16 vCPUs.", "r²SCAN single point for the elastic constants, 6 runs (1 atom): from 3 s (14×14×14 k-mesh) to 18 s (30×30×30 k-mesh) on 4 vCPUs (Intel Xeon), summing to 51 s.", "B3LYP single point for the elastic constants, 2 runs (1 atom, 16×16×16 k-mesh): 87 s to 2.5 min each on 16 vCPUs (Intel Xeon).", "Together these used 91 vCPU-minutes."]}}